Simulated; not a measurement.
{"formula": "LaTi3O7", "space_group": "P2_1/m", "property": "electric field gradients and quadrupole couplings", "method": {"name": "r²SCAN+U (U = 1.4 eV on Ti)", "program": "dft", "known_error": "In our tests on 74 crystals, none a known magnet or with a U, 83 quadrupole couplings lay typically 10% from the measured ones, but small ones can be far off, and in four salts with nearly degenerate d orbitals Fe's Mössbauer splittings were mostly 1.6 to 3 times too large."}, "notes": ["The gradients are for atoms at rest. Vzz is the tensor's principal value of largest size. A coupling is the size of eQVzz/h, for the isotope's tabulated quadrupole moment Q (Stone, IAEA, INDC(NDS)-0833, 2021). A site's number counts its element's sites in the structure's order.", "The gradients are those of the magnetic state, whose order, uneven filling of the orbitals or slight distortion can give a site a gradient or an asymmetry that the structure's symmetry forbids. Where it makes a site's atoms differ, the largest is given. An NQR line leaves out the hyperfine field of that order, which would split it.", "The remaining notes are on the crystal's structure and ground state.", "r²SCAN+U can choose the wrong magnetic order, or give one to a crystal that really has none.", "A U can give moments to a compound with one d electron that really has none, as it does the metal SrVO₃, and VO₂, whose ions really pair."], "caution": "Some of these results are doubtful; see the notes after them.", "structure": {"cell": {"a": 6.495, "b": 3.899, "c": 10.5, "beta": 96.39}, "sites": [["La", "2e", 0.0019, 0.25, 0.1613], ["Ti", "2e", 0.253, 0.25, 0.6526], ["Ti", "2e", 0.5432, 0.25, 0.8961], ["Ti", "2e", 0.6948, 0.25, 0.5529], ["O", "2e", 0.2405, 0.25, 0.8364], ["O", "2e", 0.3627, 0.25, 0.4834], ["O", "2e", 0.4663, 0.25, 0.0778], ["O", "2e", 0.5539, 0.25, 0.7165], ["O", "2e", 0.7708, 0.25, 0.3644], ["O", "2e", 0.8403, 0.25, 0.9369], ["O", "2e", 0.9485, 0.25, 0.6527]], "relaxed_in": "r²SCAN+U (U = 1.4 eV on Ti)", "starting_structure": "a guess, made by putting other elements into another crystal's structure, and relaxing or resizing it with learned potentials"}, "values": {"sites": {"La": {"Vzz_1e21_V_per_m2": 18.5, "asymmetry": 0.94, "Vzz_axis": "at 47° to its shortest bond (to O)", "isotope": "139La", "quadrupole_coupling_size_MHz": 92.2, "highest_NQR_line_MHz": 17.9}, "Ti1": {"Vzz_1e21_V_per_m2": 3.87, "asymmetry": 0.83, "isotope": "49Ti", "quadrupole_coupling_size_MHz": 23.1, "highest_NQR_line_MHz": 4.59}, "Ti2": {"Vzz_1e21_V_per_m2": 1.44, "asymmetry": 0.44, "isotope": "49Ti", "quadrupole_coupling_size_MHz": 8.62, "highest_NQR_line_MHz": 1.81}, "Ti3": {"Vzz_1e21_V_per_m2": 4.52, "asymmetry": 0.49, "isotope": "49Ti", "quadrupole_coupling_size_MHz": 27.0, "highest_NQR_line_MHz": 5.64}, "O1": {"Vzz_1e21_V_per_m2": -0.74, "asymmetry": 0.94, "isotope": "17O", "quadrupole_coupling_size_MHz": 0.458, "highest_NQR_line_MHz": 0.122}, "O2": {"Vzz_1e21_V_per_m2": -1.42, "asymmetry": 0.32, "isotope": "17O", "quadrupole_coupling_size_MHz": 0.879, "highest_NQR_line_MHz": 0.258}, "O3": {"Vzz_1e21_V_per_m2": -2.8, "asymmetry": 0.67, "isotope": "17O", "quadrupole_coupling_size_MHz": 1.74, "highest_NQR_line_MHz": 0.485}, "O4": {"Vzz_1e21_V_per_m2": 0.84, "asymmetry": 0.98, "isotope": "17O", "quadrupole_coupling_size_MHz": 0.521, "highest_NQR_line_MHz": 0.138}, "O5": {"Vzz_1e21_V_per_m2": -3.23, "asymmetry": 0.33, "isotope": "17O", "quadrupole_coupling_size_MHz": 2.0, "highest_NQR_line_MHz": 0.587}, "O6": {"Vzz_1e21_V_per_m2": 1.12, "asymmetry": 0.81, "isotope": "17O", "quadrupole_coupling_size_MHz": 0.692, "highest_NQR_line_MHz": 0.189}, "O7": {"Vzz_1e21_V_per_m2": 1.16, "asymmetry": 0.05, "isotope": "17O", "quadrupole_coupling_size_MHz": 0.719, "highest_NQR_line_MHz": 0.216}}}, "ground_state": {"method": "r²SCAN+U", "program": "dft", "energy_above_hull_meV_per_atom": 12, "magnetic_order": "antiferromagnetic"}, "notes_on_the_results": {"notes": ["Where the asymmetry is near 1, Vzz's sign and axis say little."]}, "run_times": {"this_property": ["r²SCAN+U single point with electric field gradients (44 atoms, 72 k-points, spin-polarised): 63 s on 16 vCPUs (AMD EPYC)."]}}